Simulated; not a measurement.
{"formula": "La2NiCoO6", "space_group": "R-3", "property": "band gap and magnetic moments under pressure", "method": {"name": "r²SCAN+U (U = 2.4 eV on Ni and 2.3 eV on Co), from cells of slightly less and more volume with the shape and atoms relaxed, at 0 K", "program": "dft", "known_error": "In our tests of r²SCAN on nine mostly stiff crystals without moments, the gap's dE/d ln V was on average 1.0 eV from the measured one and its dE/dP 7 meV per GPa, though a soft crystal's error per GPa can be many times that, and those tests say nothing of a magnet's slopes."}, "notes": ["The remaining notes are on the crystal's structure and ground state.", "In our tests on oxides, the gap in r²SCAN with a U missed measured ones by 0.5 eV on average, and was about as often too wide as too narrow.", "r²SCAN+U can choose the wrong magnetic order, or give one to a crystal that really has none."], "caution": "Some of these results are doubtful; see the notes after them.", "structure": {"cell": {"a": 5.495, "c": 13.142}, "sites": [["La", "6c", 0, 0, 0.2503], ["Ni", "3a", 0, 0, 0], ["Co", "3b", 0, 0, 0.5], ["O", "18f", 0.0114, 0.4486, 0.2488]], "relaxed_in": "r²SCAN+U (U = 2.4 eV on Ni and 2.3 eV on Co)", "starting_structure": "a calculated one from the Materials Project"}, "values": {"gap_slope_with_pressure_meV_per_GPa": 2.8, "gap_slope_with_log_volume_eV": -0.49, "least_direct_gap_slope_with_log_volume_eV": -1.36, "log_moment_slope_with_log_volume": 0.76, "hydrostatic_bulk_modulus_GPa": 177}, "ground_state": {"method": "r²SCAN+U", "program": "dft", "energy_above_hull_meV_per_atom": 0, "band_gap_eV": 0.58, "magnetic_order": "ferromagnetic"}, "notes_on_the_results": {"notes": ["With 2% less and more volume (steps of 0.02 in ln V), and the shape and atoms relaxed, in the same magnetic order, the pressure changes by +3.70 and −3.37 GPa, which is a bulk modulus of 177 GPa. Each 1% of volume changes a by 0.34% and c by 0.32%.", "The r²SCAN+U gap changes by +8 meV when squeezed and by −12 meV when stretched, so dE/d ln V is −0.49 eV and dE/dP is 2.8 meV per GPa.", "The least direct gap changes by +25 meV when squeezed and by −30 meV when stretched, so its dE/d ln V is −1.36 eV and its dE/dP is 7.7 meV per GPa.", "The integral of the spin density's size, which is 0.36 μB per atom, changes by −1.45% when squeezed and by +1.61% when stretched, so d ln m/d ln V is 0.76. The net moment doesn't change.", "A slope of under 1 eV in the volume is within the method's error, so even its sign is unsure."]}, "run_times": {"this_property": ["r²SCAN+U relaxation in a fixed cell, 5 runs (10 atoms, 7×7×7 k-mesh, spin-polarised): from 13 s (1 step) to 26 s (4 steps) on 16 vCPUs (AMD EPYC), summing to 92 s.", "r²SCAN+U single point with band energies, 3 runs (10 atoms, 7×7×7 k-mesh, bands at 51 k-points, spin-polarised): 10 to 15 s each on 16 vCPUs (AMD EPYC), summing to 39 s.", "Together these used 35 vCPU-minutes."]}}